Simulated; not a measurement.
{"formula": "MgNi2O4", "space_group": "Cmcm", "property": "relaxed structure and formation energy", "method": {"name": "r²SCAN+U (U = 2.4 eV on Ni)", "program": "dft", "known_error": "On oxides and halides with a U in our tests, it missed measured formation enthalpies by 0.03 eV per atom and volumes by 1% on average. Its competing phases and elements may have used any of our builds. Put on one zero, their energies agreed within 0.13 meV per atom in nine of ten, but about one magnetic run in fifty ended in another state."}, "notes": ["A learned potential took the relaxation's first steps, and DFT finished it. No distortion of lower symmetry was looked for, except any that an order of spins or orbitals brings, so the crystal may be unstable against one.", "The hull is built from a list of measured and predicted phases of these elements, in the same method. Most of those were relaxed by a learned potential and then loosely by DFT, which in a few left the potential's cell as it was.", "The energies of the metals with a U, and of O₂, F₂ and Cl₂, each have a shift that is fitted to measured formation enthalpies.", "The states at the Fermi level are averaged over about 0.1 eV.", "A label such as O1 counts that element's sites, in the structure's order.", "The formation energy is relative to hcp Mg, Ni's fitted energy and O₂'s fitted energy.", "r²SCAN+U can choose the wrong magnetic order, or give one to a crystal that really has none."], "caution": "Some of these results are doubtful; see the notes after them.", "structure": {"cell": {"a": 2.868, "b": 9.389, "c": 9.281}, "sites": [["Mg", "4c", 0, 0.1077, 0.25], ["Ni", "8f", 0, 0.3651, 0.07], ["O", "4a", 0, 0, 0], ["O", "4c", 0, 0.4563, 0.25], ["O", "8f", 0, 0.2756, 0.6131]], "relaxed_in": "r²SCAN+U (U = 2.4 eV on Ni)", "before_relaxation": {"source": "a calculated one from the Materials Project", "space_group": "Cmcm", "cell": {"a": 2.906, "b": 9.522, "c": 9.345}, "sites": [["Mg", "4c", 0, 0.1076, 0.25], ["Ni", "8f", 0, 0.3654, 0.0698], ["O", "4a", 0, 0, 0], ["O", "4c", 0, 0.4578, 0.25], ["O", "8f", 0, 0.2757, 0.6139]]}}, "values": {"formation_energy_eV_per_atom": -1.515, "energy_above_hull_meV_per_atom": 83, "band_gap_eV": 0.0, "states_at_fermi_level_per_eV_per_atom": 0.19, "unenhanced_sommerfeld_coefficient_mJ_per_K2_per_mol_of_atoms": 0.44, "density_g_per_cm3": 5.47, "volume_Å3_per_atom": 8.93, "magnetic_order": "ferromagnetic", "kind_of_order_is_decided_in_this_method": true, "net_moment_μB_per_formula_unit": 2.0, "dimensions_of_bonding": 3, "is_polar": false, "nearest_neighbours_Å": {"Ni–O": 1.88, "Mg–O": 2.02}, "neighbours": {"Mg": "8 O (2 at 2.02, 4 at 2.21 and 2 at 2.53 Å)", "Ni": "6 O at 1.88 to 2.02 Å [NiO₆ octahedron, angles 83 to 97°]", "O1": "4 Ni at 2.02 Å and 2 Mg at 2.53 Å", "O2": "2 Ni at 1.88 Å and 2 Mg at 2.02 Å", "O3": "3 Ni (1 at 1.90 and 2 at 1.99 Å) and 2 Mg at 2.21 Å"}, "shortest_distances_of_other_pairs_Å": {"Ni–Ni": 2.85, "Mg–Mg": 2.87, "Mg–Ni": 2.94}, "lowest_mixture_of_other_formulas": [{"formula": "Mg4Ni3O8", "space_group": "I4/mmm", "share_of_atoms": 0.536, "formation_energy_eV_per_atom": -2.152, "structure_is_from": "our own calculations"}, {"formula": "Ni7O8", "space_group": "Fm-3m", "share_of_atoms": 0.383, "formation_energy_eV_per_atom": -1.166, "structure_is_from": "our own calculations"}, {"formula": "O2", "share_of_atoms": 0.082}], "energy_above_that_mixture_meV_per_atom": 83}, "notes_on_the_results": {"notes": ["Through its 8 O, Mg shares faces with 2 Mg, edges with 10 Ni, and corners with 2 Mg and 4 Ni. Through its 6 O, Ni shares edges with 5 Mg and 5 Ni, and corners with 2 Mg and 3 Ni (Ni–O–Ni 126 to 180°).", "Another structure of this formula, one from our own calculations in space group Imma, lies 80 meV per atom below the crystal. That structure has a formation energy of −1.596 eV per atom and 10.0 Å³ per atom, and is listed with 14 atoms in its primitive cell. On its own mesh of k-points, that structure's gap is 1.2 eV in r²SCAN+U (a full calculation may find another magnetic order, and a gap that differs by about 1 eV).", "Occupations of the d shells' natural orbitals, out of 1 for each spin, with U = 2.4 eV on Ni: Ni, majority 1.00, 0.99 × 2, 0.93, 0.75 and minority 1.00 × 3, 0.30, 0.21.", "The electrons with a U may settle in several states, and this is the lowest that a search found in this cell.", "Its electrons could fill whole bands, but these overlap the next by at least 0.85 eV.", "The crystal comes out as a metal with its U, which suits insulators: a U favours moments, and an order of charges or orbitals that would open a gap can be missed."]}, "run_times": {"relaxation_and_ground_state": ["The learned potential PET-OMat, first guess at the structure, which DFT may not use (14 atoms): 8 s on 4 vCPUs (AMD EPYC).", "r²SCAN+U single point, 10 runs (14 atoms): from 10 s (48 k-points, spin-polarised, light settings) to 43 s (240 k-points, spin-polarised, light settings) on 4 vCPUs, summing to 3.5 min.", "r²SCAN+U single point, 17 runs (spin-polarised): from 11 s (14 atoms, 240 k-points, light settings) to 88 s (28 atoms, 384 k-points) on 16 vCPUs (AMD EPYC), summing to 7.4 min.", "r²SCAN+U search for the lowest filling of the orbitals, 3 runs (14 atoms, 24 k-points, spin-polarised, light settings): 12 to 16 s each on 4 vCPUs (AMD EPYC), summing to 42 s.", "r²SCAN+U relaxation, 6 runs (spin-polarised): from 20 s to 33 s (both of those: 14 atoms, 324 k-points, 6 steps) on 16 vCPUs (AMD EPYC), summing to 2.7 min.", "r²SCAN+U single point with band energies, 2 runs (14 atoms, 768 k-points, spin-polarised): 22 s (bands at 4 k-points) and 42 s (bands at 355 k-points) on 16 vCPUs (AMD EPYC).", "Together these used 3.3 vCPU-hours."]}}